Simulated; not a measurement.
{"formula": "IrPdGe2", "space_group": "Pmn2_1", "property": "relaxed structure and formation energy", "method": {"name": "r²SCAN", "program": "our DFT code", "known_error": "On alloys and other crystals with few anions or none in our tests, it missed measured formation enthalpies by 0.05 eV per atom and volumes by 1.5% on average. Its competing phases and elements may have used any of our builds. Put on one zero, their energies agreed within 0.13 meV per atom in nine of ten, but about one magnetic run in fifty ended in another state."}, "notes": ["A learned potential took the relaxation's first steps, and DFT finished it. No distortion of lower symmetry was looked for, except any that an order of spins or orbitals brings, so the crystal may be unstable against one.", "The values with spin–orbit coupling rest on a further run, with no atom moved. All the others leave it out. In our tests on six compounds, our DFT code and VASP differed by 0.01 eV per atom on average in the coupling's effect on the formation energy.", "The hull is built from a list of measured and predicted phases of these elements, in the same method. Most of those were relaxed by a learned potential and then loosely by DFT, which in a few left the potential's cell as it was.", "In our tests the cohesive energies of 22 transition metals missed by 0.4 eV per atom on average, and a compound carries its elements' errors in proportion.", "The states at the Fermi level are averaged over about 0.1 eV.", "A label such as Ge1 counts that element's sites, in the structure's order.", "The formation energy is relative to fcc Ir, fcc Pd (ferromagnetic in r²SCAN, unlike the real metal; the moments lower that metal by about 10 meV per Pd atom) and diamond Ge."], "values": {"formation_energy_eV_per_atom": -0.411, "energy_above_hull_meV_per_atom": 0, "cohesive_energy_eV_per_atom": 5.16, "band_gap_eV": 0.0, "states_at_fermi_level_per_eV_per_atom": 0.15, "unenhanced_sommerfeld_coefficient_mJ_per_K2_per_mol_of_atoms": 0.36, "density_g_per_cm3": 11.68, "volume_Å3_per_atom": 15.78, "magnetic_order": "none", "formation_energy_with_spin_orbit_eV_per_atom": -0.399, "band_gap_with_spin_orbit_eV": 0.0, "states_at_fermi_level_with_spin_orbit_per_eV_per_atom": 0.16, "dimensions_of_bonding": 3, "is_polar": true, "nearest_neighbours_Å": {"Pd–Ge": 2.44, "Ir–Ge": 2.49}, "neighbours": {"Ir": "6 Ge (3 at 2.49, 2 at 2.59 and 1 at 2.60 Å) and 4 Pd (1 at 2.84, 1 at 2.87 and 2 at 3.08 Å)", "Pd": "6 Ge (1 at 2.44, 2 at 2.54 and 3 at 2.61 Å) and 4 Ir (1 at 2.84, 1 at 2.87 and 2 at 3.08 Å)", "Ge1": "3 Pd (1 at 2.44 and 2 at 2.54 Å), 3 Ir (2 at 2.59 and 1 at 2.60 Å) and 2 Ge at 2.98 Å", "Ge2": "3 Ir at 2.49 Å, 3 Pd at 2.61 Å and 2 Ge at 2.98 Å"}, "shortest_distances_of_other_pairs_Å": {"Ir–Ir": 3.64, "Pd–Pd": 3.64}, "lowest_mixture_of_other_formulas": [{"formula": "Ir4Ge5", "space_group": "P-4c2", "share_of_atoms": 0.45, "formation_energy_eV_per_atom": -0.355, "structure_is_from": "the Materials Project"}, {"formula": "IrPd3Ge4", "space_group": "Pm", "share_of_atoms": 0.4, "formation_energy_eV_per_atom": -0.416, "structure_is_from": "OQMD"}, {"formula": "Pd2Ge", "space_group": "P-62m", "share_of_atoms": 0.15, "formation_energy_eV_per_atom": -0.522, "structure_is_from": "the Materials Project"}], "energy_above_that_mixture_meV_per_atom": -6}, "structure": {"cell": {"a": 3.639, "b": 5.568, "c": 6.231}, "sites": [["Ir", "2a", 0, 0.2489, 0], ["Pd", "2a", 0, 0.7468, 0.1008], ["Ge", "2a", 0, 0.0538, 0.3796], ["Ge", "2a", 0, 0.5644, 0.7157]], "relaxed_in": "r²SCAN", "before_relaxation": {"source": "a calculated one from the Open Quantum Materials Database", "space_group": "Pmn2_1", "cell": {"a": 3.599, "b": 5.661, "c": 6.319}, "sites": [["Ir", "2a", 0, 0.2489, 0], ["Pd", "2a", 0, 0.7467, 0.1043], ["Ge", "2a", 0, 0.0543, 0.3798], ["Ge", "2a", 0, 0.5652, 0.72]]}}, "notes_on_the_results": {"notes": ["Another structure of this formula, one from OQMD in space group Pmc2_1, lies 4 meV per atom below the crystal, which counts as a tie, and has nearly the same volume.", "No lower state came from starting with parallel spins."]}, "run_times": {"relaxation_and_ground_state": ["The learned potential PET-MAD, first guess at the structure, which DFT may not use (8 atoms): 14 s on 4 vCPUs (Intel Xeon).", "Our DFT code, r²SCAN single point, 5 runs (8 atoms): from 14 s (72 k-points, spin-polarised) to 43 s (672 k-points) on 4 vCPUs, summing to 1.9 min.", "Our DFT code, r²SCAN relaxation (8 atoms, 300 k-points, 6 steps): 12 s on 16 vCPUs (AMD EPYC).", "Our DFT code, r²SCAN single point with band energies (8 atoms, 360 k-points, bands at 305 k-points): 12 s on 16 vCPUs (AMD EPYC).", "Our DFT code, r²SCAN single point with density of states (8 atoms, 192 k-points, 1,536-point k-mesh for the density of states): 13 s on 16 vCPUs (AMD EPYC).", "Our DFT code, r²SCAN+SOC single point with density of states (8 atoms, 192 k-points, 1,536-point k-mesh for the density of states): 39 s on 16 vCPUs (AMD EPYC).", "Together these used 29 vCPU-minutes."]}}